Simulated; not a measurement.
{"formula": "La6IrO12", "space_group": "R-3", "property": "magnetic ground state among collinear orders", "method": {"name": "r²SCAN", "program": "dft", "known_error": "On insulators without a U in our tests, it told rightly whether a magnet has a net moment or is an antiferromagnet in 124 of 135, missed measured ordered moments by 0.4 μB on average, and gave an order to 9 of 22 that really have none."}, "notes": ["The moments are spins alone, and a site's is that within a sphere whose radius is about 0.4 of its atom's shortest bond. That holds only a third to three quarters of a 4d or 5d ion's spin.", "A label such as O2 counts that element's sites, in the structure's order.", "The values with spin–orbit coupling rest on a further run, with no atom moved and the spins started along c. All the others leave it out.", "With spin–orbit coupling a gap in r²SCAN is usually too narrow, so it needn't be nearer the real one than the gap without.", "The magnetic orders were compared without spin–orbit coupling, which is strong on Ir, and can change which is lowest."], "caution": "Some of these results are doubtful; see the notes after them.", "values": {"magnetic_order": "antiferromagnetic", "kind_of_order_is_decided_in_this_method": true, "net_moment_μB_per_formula_unit": 0.0, "site_moments_μB": {"Ir": [1.22, -1.22], "O2": [0.17, -0.17]}, "with_spin_orbit": {"sizes_of_spin_moments_μB": {"Ir": 1.15, "O": {"from": 0.0, "to": 0.16}}}, "without_it_on_the_same_k_points": {"sizes_of_spin_moments_μB": {"Ir": 1.22, "O": {"from": 0.0, "to": 0.17}}}, "list_of_orders": [{"order": "the ground state's order (spins opposed in all of the Ir–Ir pairs at 6.81 Å)", "energy_meV_per_magnetic_atom": -0.6}, {"order": "spins opposed in 1/3 of the Ir–Ir pairs at 6.81 Å", "energy_meV_per_magnetic_atom": -0.6}, {"order": "spins opposed in 2/3 of the Ir–Ir pairs at 6.81 Å", "energy_meV_per_magnetic_atom": -0.6}, {"order": "parallel spins", "energy_meV_per_magnetic_atom": 0}]}, "structure": {"cell": {"a": 10.309, "c": 9.925}, "sites": [["La", "18f", 0.0478, 0.2556, 0.6489], ["Ir", "3a", 0, 0, 0], ["O", "18f", 0.0375, 0.2279, 0.405], ["O", "18f", 0.042, 0.1771, 0.8941]], "relaxed_in": "r²SCAN", "starting_structure": "a calculated one from the Alexandria database"}, "ground_state": {"method": "r²SCAN", "program": "dft", "energy_above_hull_meV_per_atom": 0}, "notes_on_the_results": {"notes": ["By their coarse meshes of k-points, the list's energies can be several meV off.", "The lowest orders that were compared lie within 1 meV per magnetic atom of each other, so in this method the crystal would order only below about 10 K, if at all, unless other pairs of spins couple more strongly.", "Spins are opposed in all of the Ir–Ir pairs at 6.81 Å and in none at 8.90 Å. The spins form alternating (001) layers, 3.3 Å apart.", "This is the lowest state found from five collinear starts. The list's distances and energies, per Ir, are from rougher runs with fewer k-points, on the structure relaxed from parallel spins. With the full k-points, and relaxed only where that promised a gain, this state lies 0.5 meV per Ir below parallel spins. The list leaves out the state without moments, which lies at +926.", "The ground state's band edges weren't searched for again with spin–orbit coupling, so its gap with that may be too wide.", "Without a U, the gap in r²SCAN of a compound with moments on an open d shell can be several times too narrow."]}}